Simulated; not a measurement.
{"material": "amorphous SiO₂/largely crystalline HfO₂ with an oxide layer of 50% Lu and 50% P", "family": "dipole layers between amorphous silica and largely crystalline hafnia", "design": {"dopant": "P", "codopant": "Lu", "share": 50}, "added_cations_1e14_per_cm2": {"Lu": 3.63, "P": 3.63}, "method": "Learned potentials made this structure. NEP89 quenched the two films, and PET-MAD relaxed them, and then, with every mass set to 25 u, melted the middle of the stack at 5000 K, held it at 3200 K for 4.5 ps, cooled it to 1400 K in 9 ps and then to 100 K, and relaxed it. r²SCAN at 500 eV (PAW, Γ point, dipole correction) then relaxed it for up to 12 steps, towards 0.12 eV/Å. Atoms tagged 0 stayed where the potentials put them, and those tagged 2 moved as one body. The undoped stacks' and crystalline oxides' values were calculated beforehand in the DFT code, with the same PAW files. A threshold shift is the vacuum step of a blank, which is the same stack with a layer of HfO₂, less this stack's. In trials with P alone, no chain of bonds joined the silica to the hafnia in 3 of 16 cells. The shift of such a cell is that of two separate faces with the oxide between them, and not of a bonded gate stack.", "check_against_measurements": "This method missed its check: for six elements, differences between mean shifts were 0.32 V off, where 0.25 was allowed and predicting no change gives 0.44. That supports a large change's direction, and not its size. The other quantities are unchecked. No measured shift was compared for Lu. No measured shift was compared for P.", "limits": "There is no silicon channel, gate metal or fixed charge, and the layer was put at the interface by hand. The potentials have no explicit long-range electrostatics. PET-MAD's energies favour large dipoles more than r²SCAN's do, so it probably exaggerates differences between layers. The slab's free faces can set its gap. The melt's height is fixed by an assumed volume for each oxide, which the added thickness mostly repeats.", "note": "This is one small glass. Its step scatters from glass to glass by 0.6 to 1.2 V, depending on the layer, so only the mean of many is a prediction. A state's shares are as the DFT code divides it among the atoms, and another division would give other shares.", "zero_of_the_shifts": "The blank only adds HfO₂ to HfO₂, which should shift nothing, yet its vacuum step lies 0.26 ± 0.05 V from that of the stack with no layer, for an unknown cause. So the zero of these shifts is unsure by about that much, and those from the blank were mostly more negative than the measured ones.", "threshold_shift_of_all_cells_V": {"mean": -0.295, "standard_error": 0.094, "cells": 126, "mean_from_the_stack_with_no_layer": -0.034}, "r2SCAN": {"vacuum_step_hafnia_less_silica_eV": -0.978, "slab_gap_eV": 3.998, "highest_filled_state_shares": {"O": 0.93, "Si": 0.0, "Hf": 0.05, "Lu": 0.01, "P": 0.01}, "lowest_empty_state_shares": {"O": 0.39, "Si": 0.0, "Hf": 0.61, "Lu": 0.0, "P": 0.0}, "threshold_shift_V": 0.012, "largest_force_left_eV_per_angstrom": 0.151, "dopants": {"Lu": {"effective_coordination_number": 5.54, "oxygen_bond_angstrom": 2.201, "share_of_its_oxygens_on_Si": 0.29, "share_of_its_oxygens_on_Hf": 0.57}, "P": {"effective_coordination_number": 3.96, "oxygen_bond_angstrom": 1.534, "share_of_its_oxygens_on_Si": 0.19, "share_of_its_oxygens_on_Hf": 0.44}}, "Si_O_Si_bridges": 43, "oxygens_on_one_Si": 10, "O_O_bonds": 0}, "HSE06_on_that_structure": {"vacuum_step_hafnia_less_silica_eV": -1.073, "slab_gap_eV": 5.042}, "structure_from_the_learned_potentials": {"cell_angstrom": [10.5, 10.5, 30.0], "elements": "O Si Si Si O O O Si O O O O O O O Si O O Si Si O O Si O O Si O O Si O Si O Si O Si O O O Si O O O O O Si Si O O O Si O O O O Si O O Si O O O O O Si O Si O Si Si Si O O O O Hf O O O Hf Hf O Hf O Hf Hf O O Hf O O O O Hf O O O O Hf Hf O O O Hf O O Hf O O O O Hf O Hf Hf O O Hf Hf Hf O O O O O O O O O Hf O O Hf Hf Hf Hf O O O O Hf O O O O Lu O O O O Lu O Lu O O O P O Lu O O O O O P O O P P", "tags": "000101011001010100111011011100010111100000010000100101010111101011000101121212111112222212121112122222221121222112121211212212111121221211222111111111111111111111111111", "positions_angstrom": [[7.743, 0.365, 5.713], [9.655, 6.299, 8.332], [7.18, 1.645, 6.588], [6.818, 7.654, 12.781], [1.966, 5.513, 5.915], [2.444, 3.4, 9.807], [10.245, 7.582, 7.547], [2.604, 9.724, 10.398], [9.992, 2.848, 13.428], [6.762, 8.245, 5.519], [7.498, 1.3, 8.166], [2.615, 0.82, 10.707], [8.402, 5.485, 7.681], [6.992, 9.244, 12.627], [0.429, 5.288, 8.253], [9.698, 1.259, 13.737], [3.124, 0.401, 6.94], [3.268, 7.054, 7.677], [1.264, 9.782, 14.479], [0.237, 3.61, 12.158], [5.476, 7.172, 12.053], [9.973, 4.476, 5.962], [4.21, 7.388, 11.12], [4.002, 8.971, 10.777], [5.882, 6.712, 7.506], [9.408, 6.285, 11.453], [8.07, 6.807, 12.213], [7.297, 10.327, 10.311], [1.796, 0.036, 7.809], [5.55, 1.588, 6.389], [4.544, 6.226, 8.264], [1.413, 9.046, 11.248], [3.195, 3.532, 8.356], [9.308, 6.666, 9.872], [9.722, 5.708, 17.25], [1.514, 1.24, 17.17], [9.693, 7.326, 17.482], [1.057, 1.199, 8.704], [6.973, 10.341, 8.715], [4.412, 6.795, 5.379], [4.245, 4.676, 7.882], [9.366, 8.758, 5.527], [4.045, 2.17, 8.465], [5.878, 8.942, 18.688], [7.913, 9.271, 6.108], [8.308, 4.665, 6.284], [7.144, 5.593, 5.48], [2.264, 9.379, 8.855], [1.593, 4.221, 12.707], [2.872, 6.86, 6.1], [5.365, 10.351, 8.357], [4.544, 6.461, 9.843], [7.734, 9.245, 7.756], [2.843, 6.906, 11.874], [6.051, 6.814, 5.894], [0.44, 2.42, 11.048], [7.751, 3.126, 6.258], [7.332, 0.151, 11.924], [9.246, 1.395, 15.293], [5.552, 2.398, 18.646], [0.248, 9.356, 15.646], [1.903, 3.441, 7.344], [7.664, 8.457, 16.221], [0.908, 4.65, 6.821], [0.571, 0.402, 13.566], [1.531, 7.8, 12.262], [0.64, 10.018, 6.838], [0.274, 8.526, 6.347], [4.538, 0.976, 7.507], [1.637, 1.981, 10.055], [1.712, 7.989, 5.709], [8.722, 0.651, 12.587], [2.083, 4.31, 17.187], [2.107, 5.704, 22.8], [1.044, 3.488, 18.71], [10.08, 2.209, 22.593], [10.02, 3.083, 17.239], [2.108, 9.205, 22.802], [9.232, 2.29, 20.651], [0.771, 8.478, 17.276], [0.144, 1.758, 19.288], [9.847, 5.857, 20.513], [2.406, 9.321, 18.102], [3.574, 9.204, 24.2], [6.238, 0.461, 23.098], [7.353, 2.212, 22.8], [4.825, 5.71, 22.616], [6.238, 7.459, 23.098], [4.854, 3.195, 13.149], [4.868, 0.458, 24.572], [2.587, 2.371, 15.185], [7.684, 3.961, 24.617], [9.843, 9.237, 20.542], [8.395, 4.25, 20.421], [5.181, 9.075, 15.772], [7.35, 9.21, 22.803], [6.081, 7.466, 21.08], [3.573, 2.203, 24.2], [8.83, 2.209, 24.181], [10.123, 7.459, 24.547], [7.682, 0.462, 24.616], [10.079, 5.708, 22.593], [3.572, 5.704, 24.198], [4.825, 9.209, 22.617], [0.145, 5.368, 18.623], [4.64, 2.056, 20.379], [2.425, 7.453, 24.616], [5.514, 3.936, 20.772], [2.426, 3.954, 24.616], [4.869, 7.455, 24.573], [0.994, 0.454, 23.081], [6.276, 5.813, 19.101], [9.381, 1.182, 17.53], [0.994, 3.954, 23.078], [3.685, 0.171, 20.119], [2.425, 0.454, 24.621], [4.874, 6.017, 20.401], [8.83, 5.708, 24.18], [7.046, 3.929, 18.779], [2.566, 10.411, 15.255], [10.124, 3.956, 24.549], [8.727, 7.534, 20.034], [10.121, 0.459, 24.548], [4.869, 3.958, 24.574], [3.834, 7.681, 19.924], [4.826, 2.211, 22.617], [5.974, 0.581, 21.001], [0.999, 0.005, 20.94], [1.919, 0.467, 19.248], [0.599, 7.434, 20.969], [2.108, 2.203, 22.802], [5.116, 9.245, 20.48], [0.993, 7.455, 23.078], [8.829, 9.208, 24.18], [6.051, 1.472, 16.804], [7.352, 5.709, 22.801], [7.03, 3.208, 16.714], [0.53, 3.981, 20.754], [7.684, 7.458, 24.615], [6.238, 3.96, 23.099], [10.079, 9.209, 22.593], [7.596, 0.415, 17.211], [8.22, 5.305, 17.7], [8.202, 2.205, 18.938], [8.746, 3.615, 15.393], [10.0, 5.301, 15.747], [9.645, 4.695, 11.618], [2.71, 2.455, 19.516], [2.123, 6.918, 16.862], [4.164, 8.067, 17.695], [7.309, 3.22, 13.732], [3.137, 3.983, 14.016], [3.562, 5.381, 15.549], [1.766, 8.455, 13.724], [3.967, 1.088, 16.923], [6.077, 2.367, 13.522], [0.162, 6.994, 12.187], [7.466, 7.466, 18.202], [6.514, 7.326, 14.334], [6.263, 1.338, 12.309], [10.318, 9.833, 18.524], [3.857, 5.773, 18.119], [8.773, 0.356, 20.846], [2.925, 5.547, 16.923], [5.822, 6.928, 16.696], [5.795, 1.51, 14.77], [6.301, 8.043, 15.723], [2.679, 1.207, 16.14]]}, "structure_after_r2SCAN": {"cell_angstrom": [10.5, 10.5, 30.0], "elements": "O Si Si Si O O O Si O O O O O O O Si O O Si Si O O Si O O Si O O Si O Si O Si O Si O O O Si O O O O O Si Si O O O Si O O O O Si O O Si O O O O O Si O Si O Si Si Si O O O O Hf O O O Hf Hf O Hf O Hf Hf O O Hf O O O O Hf O O O O Hf Hf O O O Hf O O Hf O O O O Hf O Hf Hf O O Hf Hf Hf O O O O O O O O O Hf O O Hf Hf Hf Hf O O O O Hf O O O O Lu O O O O Lu O Lu O O O P O Lu O O O O O P O O P P", "tags": "000101011001010100111011011100010111100000010000100101010111101011000101121212111112222212121112122222221121222112121211212212111121221211222111111111111111111111111111", "positions_angstrom": [[7.743, 0.365, 5.713], [9.655, 6.299, 8.332], [7.18, 1.645, 6.588], [6.629, 7.429, 12.741], [1.966, 5.513, 5.915], [2.437, 3.353, 9.813], [10.245, 7.582, 7.547], [2.493, 9.642, 10.438], [9.909, 2.458, 13.402], [6.762, 8.245, 5.519], [7.498, 1.3, 8.166], [2.519, 0.742, 10.762], [8.402, 5.485, 7.681], [6.808, 8.993, 12.46], [0.429, 5.288, 8.253], [9.687, 0.859, 13.716], [3.124, 0.401, 6.94], [3.268, 7.054, 7.677], [1.194, 9.302, 14.463], [0.086, 3.389, 12.205], [5.172, 6.971, 12.231], [9.973, 4.476, 5.962], [4.059, 7.257, 11.123], [3.862, 8.862, 10.876], [5.882, 6.712, 7.506], [9.234, 6.081, 11.442], [7.817, 6.548, 12.082], [7.333, 10.22, 10.271], [1.796, 0.036, 7.809], [5.55, 1.588, 6.389], [4.544, 6.226, 8.264], [1.259, 8.903, 11.184], [3.195, 3.532, 8.356], [9.263, 6.54, 9.877], [9.756, 4.966, 17.317], [1.439, 0.591, 17.205], [9.697, 6.573, 17.584], [1.057, 1.199, 8.704], [6.973, 10.341, 8.715], [4.412, 6.795, 5.379], [4.245, 4.676, 7.882], [9.366, 8.758, 5.527], [4.045, 2.17, 8.465], [5.859, 8.115, 18.767], [7.913, 9.271, 6.108], [8.308, 4.665, 6.284], [7.144, 5.593, 5.48], [2.264, 9.379, 8.855], [1.441, 3.98, 12.78], [2.872, 6.86, 6.1], [5.365, 10.351, 8.357], [4.621, 6.472, 9.832], [7.734, 9.245, 7.756], [2.607, 6.674, 11.565], [6.051, 6.814, 5.894], [0.353, 2.331, 10.989], [7.751, 3.126, 6.258], [7.299, -0.099, 11.887], [9.215, 0.905, 15.262], [5.578, 1.455, 18.679], [0.177, 8.774, 15.594], [1.903, 3.441, 7.344], [7.754, 7.738, 16.388], [0.908, 4.65, 6.821], [0.557, -0.01, 13.589], [1.363, 7.577, 12.108], [0.64, 10.018, 6.838], [0.274, 8.526, 6.347], [4.538, 0.976, 7.507], [1.611, 1.942, 10.066], [1.712, 7.989, 5.709], [8.714, 0.244, 12.574], [2.085, 3.566, 17.286], [1.997, 4.843, 22.834], [1.003, 2.702, 18.762], [9.97, 1.348, 22.627], [9.992, 2.396, 17.326], [1.998, 8.343, 22.836], [9.182, 1.467, 20.668], [0.687, 7.786, 17.193], [0.116, 0.958, 19.329], [9.752, 5.021, 20.567], [2.341, 8.605, 18.005], [3.463, 8.342, 24.234], [6.128, -0.401, 23.132], [7.243, 1.35, 22.835], [4.715, 4.848, 22.65], [6.128, 6.597, 23.132], [4.768, 2.79, 13.228], [4.758, -0.404, 24.607], [2.405, 1.786, 15.184], [7.573, 3.099, 24.651], [9.797, 8.41, 20.55], [8.32, 3.43, 20.441], [5.494, 8.941, 15.95], [7.24, 8.348, 22.837], [6.009, 6.594, 21.104], [3.463, 1.342, 24.234], [8.72, 1.347, 24.215], [10.012, 6.597, 24.582], [7.572, -0.4, 24.65], [9.968, 4.846, 22.627], [3.462, 4.842, 24.232], [4.715, 8.348, 22.651], [0.108, 4.583, 18.706], [4.591, 1.205, 20.376], [2.315, 6.592, 24.65], [5.425, 3.1, 20.766], [2.315, 3.092, 24.65], [4.758, 6.594, 24.607], [0.883, -0.408, 23.115], [6.213, 4.967, 19.048], [9.401, 0.468, 17.502], [0.883, 3.092, 23.112], [3.655, -0.686, 20.062], [2.315, -0.408, 24.655], [4.83, 5.172, 20.39], [8.72, 4.846, 24.214], [6.986, 3.052, 18.759], [2.512, 9.834, 15.274], [10.013, 3.094, 24.583], [8.65, 6.706, 20.058], [10.01, -0.403, 24.582], [4.758, 3.096, 24.608], [3.768, 6.875, 19.963], [4.716, 1.349, 22.651], [5.908, -0.269, 21.053], [0.961, -0.853, 20.955], [1.858, -0.33, 19.264], [0.511, 6.587, 21.018], [1.998, 1.341, 22.836], [5.08, 8.415, 20.548], [0.882, 6.593, 23.112], [8.719, 8.346, 24.215], [5.997, 0.596, 16.724], [7.242, 4.848, 22.835], [6.934, 2.412, 16.766], [0.454, 3.148, 20.81], [7.573, 6.597, 24.649], [6.128, 3.098, 23.133], [9.968, 8.347, 22.627], [7.662, -0.29, 17.138], [8.211, 4.506, 17.612], [8.203, 1.409, 18.941], [8.637, 3.052, 15.544], [10.101, 4.614, 15.813], [9.497, 4.5, 11.692], [2.676, 1.635, 19.571], [2.025, 6.168, 16.95], [4.066, 7.325, 17.836], [7.213, 2.86, 13.863], [2.969, 3.437, 14.048], [3.502, 4.713, 15.619], [1.748, 8.07, 13.6], [3.883, 0.58, 16.899], [6.016, 1.987, 13.57], [-0.057, 6.858, 12.179], [7.416, 6.625, 18.235], [6.551, 7.209, 14.329], [6.274, 1.111, 12.263], [10.304, 9.071, 18.523], [3.837, 5.061, 18.148], [8.734, -0.481, 20.851], [2.865, 4.83, 16.991], [5.639, 6.534, 16.534], [5.755, 0.991, 14.707], [6.367, 7.694, 15.804], [2.586, 0.638, 16.147]]}, "run_times": ["melt and quench of 2 cells with the learned potential PET-MAD, 64 runs (168 atoms): 2,691 to 5,800 s each on 4 vCPUs (AMD EPYC, Intel Xeon).", "r²SCAN relaxation, 128 runs (168 atoms): 142 to 1,393 s each on 16 vCPUs (AMD EPYC, Intel Xeon).", "HSE06 single point, 4 runs (168 atoms): 432 to 876 s each on 16 vCPUs (AMD EPYC, Intel Xeon)."]}